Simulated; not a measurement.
{"material": "ScAl₃ on 4H-SiC(0001)", "family": "contacts to silicon carbide", "design": {"semiconductor": "4H-SiC", "face": "(0001)", "contact": "ScAl3"}, "name": "ScAl₃ on 4H-SiC(0001)", "semiconductor": "4H-SiC", "semiconductor_face": "(0001)", "contact": "ScAl3", "contact_structure": "Cu₃Au type", "contact_space_group": "Pm-3m", "spin": "none, so any magnetic order is left out", "terminating_element": null, "segregated_element": null, "method": "Periodic cells of alternating semiconductor and contact, each with two interfaces and its own orientation of the contact, which takes the strain. The learned potential PET-MAD chose each cell's endings and arrangement. Our DFT code then relaxed all but the semiconductor's middle in r²SCAN (PAW, 480 eV). A barrier joins r²SCAN's Fermi level to the bulk's HSE06 band edges through the electrostatic potential in that middle, with spin–orbit coupling in the valence edge. It is the named face's, and the interface energy is the mean of that face's and the opposite one's. The interface energy is against the bulk semiconductor and the strained contact, whose strain energy is the learned potential's, at the chemical potentials given, which are in the middle of any range that is left free, and against the pure element for any added atoms. That with no reservoir has each cell at the potentials that favour it least, of those that the two crystals allow. A relaxation has settled once its forces are under 0.12 eV/Å and the next step promises under 0.03 eV, or once they are under 0.35 eV/Å and two steps have gained under 0.03 eV.", "check_against_measurements": {"summary": "This method failed its comparison with measurements on such contacts. Against 8 published barriers of cleanly laid or reacted contacts on bare 6H-SiC, it was 0.39 eV off (root mean square), and 0.18 eV too high on average. Seven more, on oxygen-covered 3C-SiC, were 0.71 eV too low. Over all 15, the difference between two contacts was 0.51 eV off, which is worse than the 0.41 eV of predicting none, and had the right sign in only 12 of 23 pairs that differ by 0.2 eV or more. Most compounds, and interface energies, are unchecked. The calculated gaps are 0.11 to 0.14 eV under the measured ones in Hara's thesis (Kyoto University). So these values are this method's, and aren't known to be a real contact's.", "properties": {}}, "notes": ["with one cell, the barrier is that of the arrangement found, and another search could give a different one", "on this polar face the barrier is rough, as the potential's slope in the semiconductor's middle is followed in a straight line to the face", "every interface is clean and at 0 K; the search lets the outer 3 to 4 Å of each crystal mix, which for a reactive metal can take up most or all of the contact, as that may be only 11 Å thick", "the search is short and can miss the lowest arrangement, and the barriers have no image lowering or band bending", "the k-mesh is shifted to leave out the zone's centre, so states at a band's very edge aren't sampled; a negative barrier means that the Fermi level lies in the band, and its size is rough", "VASP supplied the band edges' small steps from the k-mesh to the true extrema, and the spin–orbit shift", "the search could add or remove outer atoms, so the element that meets the contact needn't be the one that usually ends this face"], "electron_barrier_eV": 0.98, "hole_barrier_eV": 2.16, "hse06_band_gap_eV": 3.14, "interface_energy_J_per_m2": 1.5, "interface_energy_with_no_reservoir_J_per_m2": 1.82, "values_are": "means over the cells", "cells_without_a_result": 0, "barrier_standard_error_eV": 0.27, "barrier_standard_error_is": "from the 0.27 eV by which such a contact's cells usually scatter", "chemical_potentials_against_the_elements_eV": {"Si": -0.36, "C": -0.36, "Sc": -0.98, "Al": -0.33}, "cells": [{"contact_face": "(111)", "contact_strains_percent": [6.5, 6.5], "area_angstrom2": 32.8, "formula": "C36Al17Sc7Si36", "electron_barrier_eV": 0.98, "hole_barrier_eV": 2.16, "interface_energy_J_per_m2": 1.5, "rough_electron_barrier_at_the_opposite_face_eV": 2.51, "k_mesh": [6, 6, 1], "largest_force_eV_per_angstrom": 0.109, "relaxation_settled": true, "thickest_mixed_layer_angstrom": 0.0, "contact_atoms": 24, "contact_atoms_over_3.6_angstrom_from_the_semiconductors": 16, "structure_from_the_learned_potential": {"lattice_angstrom": [[6.152, 0.0, 0.0], [-3.076, 5.327, 0.0], [-0.001, -1.77, 36.65]], "species": ["Al", "Al", "Al", "Sc", "Sc", "Al", "Al", "Al", "C", "C", "C", "C", "Si", "Si", "Si", "Si", "C", "C", "C", "C", "Si", "Si", "Si", "Si", "C", "C", "C", "C", "Si", "Si", "Si", "Si", "C", "C", "C", "C", "Si", "Si", "Si", "Si", "C", "C", "C", "C", "Si", "Si", "Si", "Si", "C", "C", "C", "C", "Si", "Si", "Si", "Si", "C", "C", "C", "C", "Si", "Si", "Si", "Si", "C", "C", "C", "C", "Si", "Si", "Si", "Si", "C", "C", "C", "C", "Si", "Si", "Si", "Si", "Sc", "Al", "Sc", "Al", "Sc", "Al", "Al", "Al", "Al", "Al", "Al", "Sc", "Al", "Al", "Al", "Sc"], "cartesian_positions_angstrom": [[-0.002, 3.496, -14.691], [4.656, 0.908, -14.686], [1.486, 0.912, -14.683], [3.074, 3.545, -14.701], [-0.004, 5.319, -12.493], [1.494, 2.635, -12.403], [-0.005, 0.032, -12.405], [-1.503, 2.635, -12.402], [-3.078, 5.325, -10.381], [-1.541, 2.662, -10.379], [1.535, 2.661, -10.381], [-0.003, 5.326, -10.338], [-1.537, 4.44, -9.786], [1.532, 4.44, -9.787], [3.072, 1.77, -9.786], [-0.003, 1.773, -9.792], [-0.001, 1.774, -7.882], [1.543, 4.434, -7.873], [-1.545, 4.434, -7.872], [3.074, 1.781, -7.872], [4.612, 0.886, -7.258], [-0.001, 3.55, -7.257], [1.537, 0.885, -7.256], [3.075, 3.55, -7.245], [0.0, 3.55, -5.35], [1.538, 0.888, -5.349], [3.076, 3.551, -5.342], [4.614, 0.887, -5.351], [1.537, 4.439, -4.732], [3.076, 1.774, -4.732], [-1.537, 4.439, -4.732], [-0.0, 1.775, -4.732], [1.538, 4.44, -2.836], [3.076, 1.776, -2.836], [-1.538, 4.44, -2.836], [0.0, 1.776, -2.836], [0.0, 0.0, -2.205], [-1.538, 2.664, -2.205], [3.076, 0.0, -2.205], [1.538, 2.664, -2.205], [0.0, 0.0, -0.312], [-1.538, 2.664, -0.312], [3.076, 0.0, -0.312], [1.538, 2.664, -0.312], [1.538, 4.44, 0.312], [3.076, 1.776, 0.312], [-1.538, 4.44, 0.312], [0.0, 1.776, 0.312], [1.538, 4.44, 2.199], [3.076, 1.776, 2.199], [-1.538, 4.44, 2.199], [0.0, 1.776, 2.199], [0.0, 3.552, 2.83], [1.538, 0.888, 2.83], [3.076, 3.552, 2.83], [4.614, 0.888, 2.83], [0.001, 3.554, 4.734], [1.539, 0.889, 4.726], [3.076, 3.554, 4.736], [4.614, 0.889, 4.726], [1.538, 4.445, 5.351], [3.076, 1.773, 5.343], [-1.537, 4.445, 5.351], [0.0, 1.774, 5.34], [0.002, 1.77, 7.234], [3.077, 1.77, 7.24], [1.538, 4.448, 7.256], [-1.536, 4.448, 7.256], [1.538, 2.662, 7.842], [4.617, 2.662, 7.842], [-3.075, 5.333, 7.881], [0.001, 5.332, 7.89], [1.534, 2.659, 9.725], [4.617, 2.66, 9.725], [3.074, 5.329, 9.827], [-0.002, 5.326, 9.839], [3.076, 1.817, 10.402], [1.547, 4.395, 10.406], [-1.549, 4.396, 10.405], [0.0, 1.802, 10.418], [3.078, 0.038, 12.474], [-1.502, 2.676, 12.665], [0.002, 0.017, 12.636], [1.488, 2.677, 12.669], [3.069, 1.816, 15.059], [-1.529, 4.468, 14.999], [1.523, 4.47, 14.998], [-0.004, 1.782, 15.007], [3.072, 3.601, 17.32], [1.53, 0.883, 17.332], [4.613, 0.885, 17.334], [-0.005, 3.541, 17.333], [3.073, -0.001, 19.636], [-1.54, 2.666, 19.641], [1.533, 2.667, 19.642], [-0.004, -0.001, 19.647]]}, "structure_relaxed_in_r2scan": {"lattice_angstrom": [[6.152, 0.0, 0.0], [-3.076, 5.327, 0.0], [0.01, -1.759, 36.606]], "species": ["Al", "Al", "Al", "Sc", "Sc", "Al", "Al", "Al", "C", "C", "C", "C", "Si", "Si", "Si", "Si", "C", "C", "C", "C", "Si", "Si", "Si", "Si", "C", "C", "C", "C", "Si", "Si", "Si", "Si", "C", "C", "C", "C", "Si", "Si", "Si", "Si", "C", "C", "C", "C", "Si", "Si", "Si", "Si", "C", "C", "C", "C", "Si", "Si", "Si", "Si", "C", "C", "C", "C", "Si", "Si", "Si", "Si", "C", "C", "C", "C", "Si", "Si", "Si", "Si", "C", "C", "C", "C", "Si", "Si", "Si", "Si", "Sc", "Al", "Sc", "Al", "Sc", "Al", "Al", "Al", "Al", "Al", "Al", "Sc", "Al", "Al", "Al", "Sc"], "cartesian_positions_angstrom": [[-0.009, 3.486, -14.646], [4.644, 0.904, -14.65], [1.487, 0.906, -14.645], [3.071, 3.547, -14.661], [-0.005, 5.313, -12.454], [1.533, 2.642, -12.392], [-0.002, 0.014, -12.394], [-1.532, 2.641, -12.399], [-3.076, 5.33, -10.385], [-1.534, 2.663, -10.388], [1.534, 2.663, -10.384], [-0.0, 5.329, -10.324], [-1.534, 4.442, -9.776], [1.533, 4.443, -9.776], [3.076, 1.772, -9.777], [-0.0, 1.776, -9.788], [-0.0, 1.776, -7.882], [1.543, 4.436, -7.872], [-1.544, 4.436, -7.873], [3.076, 1.783, -7.873], [4.613, 0.888, -7.255], [-0.0, 3.552, -7.255], [1.538, 0.888, -7.255], [3.076, 3.552, -7.244], [-0.0, 3.551, -5.35], [1.538, 0.888, -5.35], [3.076, 3.552, -5.344], [4.614, 0.888, -5.35], [1.538, 4.44, -4.733], [3.076, 1.776, -4.733], [-1.538, 4.439, -4.733], [-0.0, 1.776, -4.734], [1.538, 4.44, -2.836], [3.076, 1.776, -2.836], [-1.538, 4.44, -2.836], [0.0, 1.776, -2.836], [0.0, 0.0, -2.205], [-1.538, 2.664, -2.205], [3.076, 0.0, -2.205], [1.538, 2.664, -2.205], [0.0, 0.0, -0.312], [-1.538, 2.664, -0.312], [3.076, 0.0, -0.312], [1.538, 2.664, -0.312], [1.538, 4.44, 0.312], [3.076, 1.776, 0.312], [-1.538, 4.44, 0.312], [0.0, 1.776, 0.312], [1.538, 4.44, 2.199], [3.076, 1.776, 2.199], [-1.538, 4.44, 2.199], [0.0, 1.776, 2.199], [0.0, 3.552, 2.83], [1.538, 0.888, 2.83], [3.076, 3.552, 2.83], [4.614, 0.888, 2.83], [-0.0, 3.552, 4.734], [1.538, 0.888, 4.726], [3.076, 3.552, 4.738], [4.613, 0.888, 4.726], [1.537, 4.445, 5.349], [3.076, 1.771, 5.344], [-1.537, 4.445, 5.349], [-0.0, 1.772, 5.34], [-0.0, 1.77, 7.231], [3.076, 1.769, 7.24], [1.536, 4.448, 7.25], [-1.536, 4.447, 7.25], [1.535, 2.664, 7.846], [4.616, 2.664, 7.846], [-3.076, 5.329, 7.876], [-0.0, 5.327, 7.896], [1.533, 2.657, 9.717], [4.617, 2.656, 9.718], [3.075, 5.322, 9.807], [-0.001, 5.313, 9.838], [3.074, 1.809, 10.412], [1.554, 4.394, 10.413], [-1.556, 4.395, 10.413], [-0.0, 1.796, 10.426], [3.077, 0.087, 12.454], [-1.492, 2.648, 12.724], [0.0, 0.017, 12.678], [1.487, 2.644, 12.724], [3.069, 1.825, 15.079], [-1.519, 4.466, 15.01], [1.516, 4.466, 15.017], [-0.009, 1.796, 15.042], [3.071, 3.565, 17.345], [1.538, 0.898, 17.345], [4.599, 0.9, 17.348], [-0.008, 3.56, 17.349], [3.076, 0.023, 19.648], [-1.545, 2.667, 19.65], [1.545, 2.669, 19.647], [-0.004, 0.004, 19.649]]}}], "notes_on_the_results": {"notes": ["the search could add or remove atoms at the chemical potentials given, as if from a reservoir, and the interface energy includes what that gained; had the two crystals been their only source, with pure elements left over, the same cells would give 1.82 J/m², or less if those elements reacted in turn"]}, "run_times": ["structure search with the learned potential PET-MAD (96 atoms): 346 s on 16 vCPUs (Intel Xeon).", "r²SCAN relaxation in our DFT code (96 atoms): 62 s on 16 vCPUs (AMD EPYC).", "r²SCAN single point in our DFT code (96 atoms): 119 s on 16 vCPUs (AMD EPYC)."]}